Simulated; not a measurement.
{"formula": "Ca2Ni9Ga", "space_group": "Cmmm", "property": "plasma frequency and Fermi velocity", "method": {"name": "r²SCAN", "program": "The DFT code and BoltzTraP2 26.3.1", "known_error": "In our tests on 28 metals, its plasma frequencies missed the measured ones by 13% in the median and were mostly too high, most of all in the magnets Fe and FeSn, at 1.7 and 2.6 times the measured."}, "notes": ["BoltzTraP2 interpolated the bands from 571 irreducible k-points. The sums over the Fermi surface are at 300 K, without spin–orbit coupling. The plasma frequency is Drude's, unscreened. All electrons are taken to have one mean free path λ, which isn't calculated. Correlations that make electrons heavier are left out.", "These are the figures of the magnetic order that is given, and can change much with that order.", "The remaining notes are on the crystal's structure and ground state.", "r²SCAN can give a metal moments that are too large, or that the real one lacks, and can choose the wrong order."], "caution": "The crystal's structure or ground state is in some doubt; see the notes after the results.", "values": {"plasma_frequency_eV": 3.43, "rms_fermi_velocity_1e5_m_per_s": 2.94, "resistivity_times_mean_free_path_1e-16_ohm_m2": 14.2, "lowest_plasma_frequency_eV": 3.23, "highest_plasma_frequency_eV": 3.66, "resistivity_times_mean_free_path_along_best_axis_1e-16_ohm_m2": 12.3, "resistivity_times_mean_free_path_along_worst_axis_1e-16_ohm_m2": 16.0, "spin_polarisation_of_current_percent": 24}, "structure": {"cell": {"a": 4.897, "b": 8.52, "c": 7.842}, "sites": [["Ca", "4k", 0, 0, 0.2378], ["Ni", "2b", 0.5, 0, 0], ["Ni", "4e", 0.25, 0.25, 0], ["Ni", "4f", 0.25, 0.25, 0.5], ["Ni", "8n", 0, 0.3294, 0.2481], ["Ga", "2c", 0.5, 0, 0.5]], "relaxed_in": "r²SCAN", "starting_structure": "a calculated one, made by putting other elements into a structure from the Materials Project or the Crystallography Open Database and relaxing it with the learned potential PET-OMat"}, "ground_state": {"method": "r²SCAN", "program": "dft", "energy_above_hull_meV_per_atom": 7, "magnetic_order": "ferromagnetic", "kind_of_order_is_decided_in_this_method": false}, "notes_on_the_results": {"notes": ["The plasma frequency is 3.66 eV along a, 3.39 along b and 3.23 along c, with a root mean square of 3.43.", "The resistivity times λ is 12.3 × 10⁻¹⁶ Ω m² along a, 15.0 along c and 16.0 along b, with a harmonic mean of 14.2.", "The mean plasma frequency is 2.70 eV for the majority spin and 2.12 eV for the minority spin, which add in squares. In these sums the two spins have 0.17 and 0.54 states per eV and atom, with root-mean-square velocities of 4.79 and 2.07 × 10⁵ m/s. With one relaxation time, the current's spin polarisation is 24%, in favour of the majority spin.", "The remaining notes are on the crystal's structure and ground state.", "The magnetic order is undecided, since the lowest states are too close to rank with confidence."]}, "run_times": {"this_property": ["r²SCAN single point with band energies, 6 runs (12 atoms, 600 k-points, spin-polarised): from 36 s (bands at 93 k-points) to 62 s (bands at 320 k-points) on 16 vCPUs (AMD EPYC), summing to 5.0 min.", "BoltzTraP2, band interpolation and Boltzmann transport, 3 runs (12 atoms, 20 bands): from 10 s (93 irreducible k-points) to 13 s (571 irreducible k-points) on 4 vCPUs (AMD EPYC), summing to 33 s.", "Together these used 82 vCPU-minutes."]}}